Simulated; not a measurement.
{"formula": "Ag2Ga2Te3Se", "space_group": "C2", "property": "point defect", "of": {"defect": "Se vacancy"}, "method": {"name": "r²SCAN+rVV10 supercell at one k-point, searched from several starting structures in PBEsol, corrected for its size, and set against HSE06's band edges", "program": "VASP 6.6.1, with our DFT code for the band edges and the permittivity, and pydefect 0.10.1 for the correction", "known_error": "Seven anion vacancies' levels were 0.6 eV from measured ones on average; formation energies were 0.5 eV off for Schottky and Frenkel pairs, nearly all in halides, and a like calculation of neutral oxygen vacancies was 0.8 eV off."}, "notes": ["Charges from +2 to −2 were calculated, in a supercell of 48 atoms whose images lie 11.6 Å apart. There, at one mean-value k-point, away from Γ, VASP relaxed 13 defect structures with PBEsol, and then, with r²SCAN+rVV10, the best at each charge that the defect held. A relaxation stops, often at its first step in the second functional, once it is predicted to gain under 4 meV more in the first or 8 meV in the second, and that gain is counted. One that runs out of steps may have up to 50 meV left. The size correction (after Kumagai and Oba) uses a static permittivity of 11.6 to 12.0 by axis.", "The remaining notes are on the crystal's structure and ground state.", "r²SCAN+rVV10 puts Cu's and Ag's filled d levels too high, so such a compound's gap is typically 0.6 to 1.1 eV too narrow, and can close.", "With spin–orbit coupling a gap in r²SCAN+rVV10 is usually too narrow, so it needn't be nearer the real one than the gap without."], "caution": "Some of these results are doubtful; see the notes after them.", "values": {"host_band_gap_eV": 1.26, "stable_charges": [2, 0, -1, -2], "transition_levels": [{"charges": "+2/0", "above_valence_band_eV": 0.11, "below_conduction_band_eV": 1.15}, {"charges": "0/-1", "above_valence_band_eV": 0.47, "below_conduction_band_eV": 0.79}, {"charges": "-1/-2", "above_valence_band_eV": 1.09, "below_conduction_band_eV": 0.16}], "formation_energy_with_fermi_level_at_valence_band_top_eV": {"+2": 1.73, "+1": 2.55, "0": 1.94, "-1": 2.41, "-2": 3.5}, "formation_energy_with_fermi_level_in_mid_gap_eV": 1.78, "growth_for_these_energies": {"favours_the_defect": "most", "chemical_potentials_from_elements_at_0_K_eV": {"Se": -0.68}, "in_equilibrium_with": ["the phases into which the crystal would decompose, in its place", "elemental Ag", "solid Ag₂Te from the Materials Project", "solid Ga₂Se₃ from the Materials Project", "solid AgGaTe₂ from the Materials Project"]}, "opposite_growth": {"chemical_potentials_from_elements_at_0_K_eV": {"Se": -0.43}, "in_equilibrium_with": ["the phases into which the crystal would decompose, in its place", "elemental Te", "solid Ag₂Te from the Materials Project", "solid Ga₂Se₃ from the Materials Project", "solid AgGaTe₂ from the Materials Project"], "adds_to_formation_energy_eV": 0.24}, "unpaired_electrons": {"+2": 0, "0": 0, "-1": 1, "-2": 0}, "capture_of_a_carrier": {"charge_before": 0, "captures": "electron", "zero_phonon_line_eV": 0.79, "relaxation_energy_eV": 0.95, "mean_phonon_energy_meV": null, "huang_rhys_factor": null, "classical_barrier_to_nonradiative_capture_eV": null, "emission_peak_if_radiative_eV": null, "emission_width_at_300_K_eV": null}}, "structure": {"cell": {"a": 13.197, "b": 6.291, "c": 6.198, "beta": 117.02}, "sites": [["Ag", "4c", 0.1179, 0, 0.857], ["Ga", "4c", 0.1218, 0.4778, 0.3822], ["Te", "2a", 0, 0.7118, 0], ["Te", "4c", 0.2499, 0.7345, 0.7341], ["Se", "2b", 0, 0.2663, 0.5]], "relaxed_in": "r²SCAN+rVV10", "starting_structure": "a calculated one from the Open Quantum Materials Database"}, "ground_state": {"method": "r²SCAN+rVV10", "program": "our DFT code", "energy_above_hull_meV_per_atom": 9, "magnetic_order": "none"}, "notes_on_the_results": {"notes": ["Aligned by the mean electrostatic potential, HSE06's valence-band top lies 0.28 eV below r²SCAN+rVV10's, and its conduction-band bottom 0.23 eV above r²SCAN+rVV10's, whose gap is 0.75 eV with the supercell's settings. These values leave out spin–orbit coupling, which narrows the ground state's gap by 0.14 eV. Unless it is said below, a deep level stays put while those edges move, so its depth changes by that edge's shift.", "The level (+2/0) takes more than one electron at once (negative U), and there the charge +1 lies 0.72 eV higher.", "At a charge of +2, its 2 nearest Ga (at first 2.44 Å away) move about 0.75 Å outwards, and its 2 nearest Ag (at first 2.65 Å away) move about 0.7 Å outwards. At a charge of 0, its 2 nearest Ga (at first 2.44 Å away) move about 0.6 Å inwards, and its 2 nearest Ag (at first 2.65 Å away) move about 0.65 Å outwards. At a charge of −1, with one unpaired electron and 48% of the atoms' spin on two Ga and two Te, one Ag atom nearby moves 1.1 Å towards the site, and then has 1 Ag at 2.73 Å, 2 Ga at 2.76 to 2.91 Å and 2 Te at 2.94 to 3.02 Å, while one other Ag atom moves 1.1 Å towards the site. At a charge of −2, one Ag atom nearby moves 1.1 Å towards the site, and then has 2 Ga at 2.69 to 2.89 Å, 1 Ag at 2.74 Å and 2 Te at 2.93 to 3.06 Å, while one other Ag atom moves 1.1 Å towards the site.", "These energies put the crystal 9 meV per atom above its competing phases of other formulas, which is within the functional's error, so it is taken as level with them, which narrows the chemical potentials' range or fixes them.", "At a charge of 0 the defect can capture an electron from the conduction-band bottom, which frees 0.79 eV. The atoms then rearrange, by 30.4 amu^½ Å in mass-weighted distance, and give 0.95 eV to phonons, which is more than that, so it gives off no light. Of that relaxation, 0.04 eV is the correction for the cell's size, mostly for the ions' polarisation beyond it. The motion and its forces are only those within the cell. An atom moves by 1.5 Å or more, so that distance is too long if a like site lies nearer. By the forces that set off that motion, the phonons' mean energy is 6 meV, and so the Huang–Rhys factor is 156. The two states' parabolas cross 0.01 eV up, which is the classical barrier to capture without light. Any error in HSE06's gap passes into these energies. One pair of parabolas doesn't describe so long a move, so the phonons' energy, the Huang–Rhys factor and the barrier can't be trusted. In our tests in GaN, this method's emission peaks were 0.15 to 0.9 eV too low.", "That near the valence-band top, and at so high a charge, (+2/0) may not lie in the gap at all, given the error of the correction for the cell's size. That near the conduction-band bottom, and at so high a charge, (−1/−2) may not lie in the gap at all, given the error of the correction for the cell's size.", "The level (+2/0) lies inside r²SCAN's own valence band, and would leave the gap if it moved with that edge to HSE06's. The level (−1/−2) lies inside r²SCAN's own conduction band, and would leave the gap if it moved with that edge to HSE06's. Only the nearest neighbours are listed, so longer bonds may be left out."]}, "run_times": {"this_property": ["Our DFT code, r²SCAN single point, 2 runs (8 atoms): 12 s (48 k-points) and 27 s (180 k-points) on 4 vCPUs (AMD EPYC).", "Our DFT code, r²SCAN single point with band energies (8 atoms, 120 k-points, bands at 157 k-points): 16 s on 16 vCPUs (AMD EPYC).", "Our DFT code, r²SCAN single point with band energies, 2 runs (8 atoms): 22 s (120 k-points, bands at 5 k-points) and 23 s (75 k-points, bands at 4 k-points) on 4 vCPUs (AMD EPYC).", "Our DFT code, HSE06 single point with band energies (8 atoms, 75 k-points, bands at 1 k-point): 2.2 min on 16 vCPUs (AMD EPYC).", "Our DFT code, HSE06 single point (8 atoms, 75 k-points): 2.1 min on 16 vCPUs (AMD EPYC).", "Our DFT code, r²SCAN DFPT Γ-point phonons, permittivity and Born charges with their ground state (8 atoms, 180 k-points, further k-points of its own for the field's response): 4.6 min on 16 vCPUs (AMD EPYC).", "pydefect, finite-size charge corrections, 16 runs: 2 to 3 s each on 4 vCPUs, summing to 39 s.", "Its runs, timed or not, include those on the perfect crystal, and any on an element, but not those behind its hull of competing phases."]}}